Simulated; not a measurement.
{"material": "amorphous SiO₂/largely crystalline HfO₂ with an oxide layer of 75% Ce and 25% Eu", "family": "dipole layers between amorphous silica and largely crystalline hafnia", "design": {"dopant": "Eu", "codopant": "Ce", "share": 75}, "added_cations_1e14_per_cm2": {"Ce": 5.44, "Eu": 1.81}, "method": "Learned potentials made this structure. NEP89 quenched the two films, and PET-MAD relaxed them, and then, with every mass set to 25 u, melted the middle of the stack at 5000 K, held it at 3200 K for 4.5 ps, cooled it to 1400 K in 9 ps and then to 100 K, and relaxed it. r²SCAN in VASP at 420 eV (PAW, Γ point, dipole correction) then relaxed it for up to 12 steps, towards 0.12 eV/Å. Atoms tagged 0 stayed where the potentials put them, and those tagged 2 moved as one body. A threshold shift is the vacuum step of a blank, which is the same stack with a layer of HfO₂, less this stack's. The learned potential is poor for open 4f shells, so it melted Y in place of Eu, and only the DFT relaxation tells the two apart. There Eu is trivalent, with its 4f electrons held in the core, so their levels are left out of the gap. Our DFT code has no PAW file of Eu, Gd or Yb with 4f in the core, so VASP calculated these cells. The undoped ones are our DFT code's.", "check_against_measurements": "This method missed its check: for six elements, differences between mean shifts were 0.32 V off, where 0.25 was allowed and predicting no change gives 0.44. That supports a large change's direction, and not its size. The other quantities are unchecked. No measured shift was compared for Ce. No measured shift was compared for Eu.", "limits": "There is no silicon channel, gate metal or fixed charge, and the layer was put at the interface by hand. The potentials have no explicit long-range electrostatics. PET-MAD's energies favour large dipoles more than r²SCAN's do, so it probably exaggerates differences between layers. The slab's free faces can set its gap. The melt's height is fixed by an assumed volume for each oxide, which the added thickness mostly repeats.", "note": "This is one small glass. Its step scatters from glass to glass by 0.6 to 1.2 V, depending on the layer, so only the mean of many is a prediction. A state's shares are of its weight inside VASP's PAW spheres, and another division would give other shares.", "zero_of_the_shifts": "The blank only adds HfO₂ to HfO₂, which should shift nothing, yet its vacuum step lies 0.26 ± 0.05 V from that of the stack with no layer, for an unknown cause. So the zero of these shifts is unsure by about that much, and those from the blank were mostly more negative than the measured ones.", "threshold_shift_of_all_cells_V": {"mean": -0.483, "standard_error": 0.062, "cells": 123, "mean_from_the_stack_with_no_layer": -0.203}, "r2SCAN": {"vacuum_step_hafnia_less_silica_eV": -0.853, "slab_gap_eV": 1.468, "highest_filled_state_shares": {"O": 0.75, "Si": 0.0, "Hf": 0.02, "Ce": 0.2, "Eu": 0.02}, "lowest_empty_state_shares": {"O": 0.01, "Si": 0.0, "Hf": 0.0, "Ce": 0.99, "Eu": 0.0}, "threshold_shift_V": -0.843, "largest_force_left_eV_per_angstrom": 0.515, "dopants": {"Ce": {"effective_coordination_number": 4.2, "oxygen_bond_angstrom": 2.188, "share_of_its_oxygens_on_Si": 0.43, "share_of_its_oxygens_on_Hf": 0.43}, "Eu": {"effective_coordination_number": 4.61, "oxygen_bond_angstrom": 2.276, "share_of_its_oxygens_on_Si": 0.33, "share_of_its_oxygens_on_Hf": 0.56}}, "Si_O_Si_bridges": 41, "oxygens_on_one_Si": 14, "O_O_bonds": 0}, "structure_from_the_learned_potentials": {"cell_angstrom": [10.5, 10.5, 30.0], "elements": "O O O O O Si Si O O O O O O O Si O O Si O O O Si Si Si Si O O Si O O O Si O Si O O O O O O O Si O O O Si O Si O O Si Si O O Si O Si O O Si Si O O O Si O Si O O Si O Si O O O O Hf Hf O Hf Hf O O O O O O O O Hf O O Hf Hf O Hf O Hf Hf O O O Hf O Hf Hf O Hf O Hf O O O O Hf O Hf Hf O Hf O Hf O Hf O O O O O O O O O O O O O O O Hf Hf Hf O O O Ce O O O O Ce O O O O Ce O O Eu O Ce O Ce Eu O O Ce", "tags": "00010000110000011110000101110100111110010010011010111110110100111001111021121221221111122221212221111121122211212212122211121112221211222121211211111111111111111111111", "positions_angstrom": [[8.595, 2.858, 5.433], [7.49, 2.323, 7.744], [4.572, 2.184, 8.028], [5.02, 4.569, 12.18], [8.938, 7.068, 8.685], [7.246, 3.088, 6.334], [4.482, 1.883, 6.439], [7.182, 4.684, 6.617], [7.201, 5.469, 13.86], [3.577, 2.896, 10.494], [0.291, 10.341, 8.098], [3.583, 8.041, 5.981], [9.866, 8.601, 6.392], [5.073, 6.066, 6.546], [10.054, 2.414, 6.036], [10.349, 4.049, 11.678], [1.287, 10.41, 12.266], [4.685, 2.031, 9.666], [6.1, 2.527, 10.224], [5.875, 2.416, 5.754], [7.478, 7.368, 6.583], [3.532, 6.531, 6.585], [8.811, 2.454, 8.666], [6.012, 8.652, 11.428], [6.568, 6.095, 7.12], [8.922, 3.737, 9.605], [2.368, 8.963, 10.582], [4.433, 2.641, 16.242], [2.935, 6.519, 8.106], [3.277, 5.36, 10.3], [10.207, 0.818, 5.698], [3.209, 9.513, 6.569], [2.438, 4.15, 12.475], [1.131, 7.124, 13.58], [0.521, 7.654, 14.971], [8.936, 0.028, 13.089], [8.98, 1.137, 9.591], [2.65, 5.409, 5.772], [6.499, 6.269, 8.741], [4.099, 0.527, 9.984], [4.184, 0.282, 6.194], [2.167, 3.931, 6.313], [0.728, 5.438, 9.604], [8.343, 9.506, 8.21], [10.048, 2.59, 7.646], [7.753, 6.733, 9.744], [4.638, 1.208, 15.497], [9.527, 10.202, 9.108], [8.583, 5.733, 10.758], [0.786, 3.398, 5.609], [3.648, 4.224, 11.419], [0.907, 9.166, 11.322], [10.124, 9.365, 10.35], [4.905, 8.664, 10.216], [0.901, 4.106, 12.938], [2.064, 4.099, 7.947], [3.629, 9.512, 9.695], [0.587, 7.824, 12.199], [1.741, 9.798, 5.974], [9.922, 4.818, 10.334], [8.673, 8.107, 7.416], [3.147, 9.31, 8.171], [10.115, 0.746, 18.767], [9.577, 0.86, 15.831], [7.369, 0.432, 13.05], [3.262, 2.797, 5.908], [2.335, 5.307, 9.018], [7.246, 7.839, 10.767], [7.23, 2.022, 12.905], [5.593, 10.346, 15.657], [6.543, 10.139, 11.834], [0.245, 10.005, 6.508], [3.938, 2.771, 24.5], [4.751, 2.865, 20.66], [7.727, 2.715, 20.699], [1.496, 2.77, 24.561], [6.314, 2.574, 19.11], [2.645, 4.52, 24.135], [9.146, 8.02, 22.546], [1.121, 9.782, 19.269], [0.057, 6.269, 23.036], [9.186, 9.775, 24.496], [5.648, 2.819, 17.276], [2.729, 7.426, 13.671], [2.417, 8.096, 18.748], [7.759, 9.764, 20.66], [10.346, 8.006, 18.997], [9.186, 2.774, 24.499], [6.744, 2.772, 24.553], [2.644, 1.02, 24.134], [6.425, 1.022, 22.735], [10.241, 6.27, 20.94], [7.891, 4.521, 24.128], [3.802, 4.78, 20.422], [1.496, 9.768, 24.559], [0.059, 2.772, 23.03], [9.148, 1.028, 22.543], [8.93, 1.03, 20.437], [3.712, 0.854, 20.47], [2.124, 1.195, 19.353], [3.888, 6.571, 16.096], [8.654, 8.247, 15.862], [2.645, 8.018, 24.136], [0.976, 9.626, 17.185], [3.237, 4.946, 17.132], [5.307, 6.272, 23.026], [6.421, 4.522, 22.736], [7.892, 8.021, 24.128], [4.623, 5.268, 18.569], [8.77, 4.531, 20.386], [3.898, 1.022, 22.549], [5.055, 6.292, 20.917], [6.745, 6.272, 24.552], [3.938, 9.774, 24.506], [8.898, 8.036, 20.415], [3.896, 8.026, 22.549], [3.765, 7.987, 20.383], [7.894, 1.022, 24.126], [1.173, 1.021, 22.745], [0.06, 9.769, 23.03], [2.488, 6.353, 20.654], [0.99, 6.247, 19.241], [5.169, 8.03, 18.892], [5.307, 2.772, 23.027], [4.994, 0.853, 18.992], [2.272, 4.353, 19.112], [10.302, 2.716, 20.75], [1.171, 4.522, 22.749], [1.498, 6.269, 24.567], [3.941, 6.272, 24.503], [7.572, 1.006, 18.817], [6.746, 9.772, 24.554], [2.586, 9.649, 20.724], [7.724, 8.255, 18.604], [9.143, 4.528, 22.544], [3.894, 4.526, 22.546], [9.186, 6.271, 24.508], [7.761, 6.369, 20.314], [1.173, 8.016, 22.747], [6.318, 9.746, 19.146], [5.307, 9.773, 23.03], [6.485, 6.382, 18.568], [4.534, 9.138, 15.335], [6.423, 8.023, 22.737], [5.314, 8.018, 12.744], [8.931, 9.841, 17.057], [6.626, 10.42, 14.413], [0.612, 5.569, 13.608], [5.076, 9.71, 20.901], [1.56, 6.064, 17.225], [0.201, 0.738, 14.077], [4.426, 4.097, 15.436], [2.947, 2.885, 16.95], [6.792, 6.217, 16.607], [6.415, 10.073, 17.002], [3.542, 9.463, 13.358], [2.147, 10.023, 14.69], [9.586, 4.508, 16.103], [6.99, 3.73, 11.795], [10.323, 9.799, 20.91], [8.974, 6.139, 15.593], [0.61, 2.839, 13.843], [5.444, 6.054, 14.579], [0.782, 2.748, 18.621], [7.194, 4.426, 18.945], [10.114, 4.702, 18.903], [2.285, 8.211, 16.376]]}, "structure_after_r2SCAN": {"cell_angstrom": [10.5, 10.5, 30.0], "elements": "O O O O O Si Si O O O O O O O Si O O Si O O O Si Si Si Si O O Si O O O Si O Si O O O O O O O Si O O O Si O Si O O Si Si O O Si O Si O O Si Si O O O Si O Si O O Si O Si O O O O Hf Hf O Hf Hf O O O O O O O O Hf O O Hf Hf O Hf O Hf Hf O O O Hf O Hf Hf O Hf O Hf O O O O Hf O Hf Hf O Hf O Hf O Hf O O O O O O O O O O O O O O O Hf Hf Hf O O O Ce O O O O Ce O O O O Ce O O Eu O Ce O Ce Eu O O Ce", "tags": "00010000110000011110000101110100111110010010011010111110110100111001111021121221221111122221212221111121122211212212122211121112221211222121211211111111111111111111111", "positions_angstrom": [[8.595, 2.858, 5.433], [7.49, 2.323, 7.744], [4.572, 2.184, 8.028], [4.984, 4.53, 12.198], [8.938, 7.068, 8.685], [7.246, 3.088, 6.334], [4.482, 1.883, 6.439], [7.182, 4.684, 6.617], [7.173, 5.383, 14.113], [3.558, 2.837, 10.514], [0.291, 10.341, 8.098], [3.583, 8.041, 5.981], [9.866, 8.601, 6.392], [5.073, 6.066, 6.546], [10.054, 2.414, 6.036], [10.322, 4.088, 11.692], [1.149, 10.096, 12.356], [4.67, 1.993, 9.665], [6.09, 2.48, 10.223], [5.875, 2.416, 5.754], [7.478, 7.368, 6.583], [3.532, 6.531, 6.585], [8.811, 2.454, 8.666], [5.946, 8.614, 11.416], [6.568, 6.095, 7.12], [8.937, 3.749, 9.587], [2.31, 8.918, 10.555], [4.139, 2.832, 16.031], [2.935, 6.519, 8.106], [3.276, 5.309, 10.299], [10.207, 0.818, 5.698], [3.209, 9.513, 6.569], [2.393, 4.082, 12.467], [0.96, 7.06, 13.454], [0.287, 7.822, 14.688], [8.819, -0.217, 13.042], [9.0, 1.141, 9.598], [2.65, 5.409, 5.772], [6.499, 6.269, 8.741], [4.073, 0.485, 9.982], [4.184, 0.282, 6.194], [2.167, 3.931, 6.313], [0.729, 5.437, 9.591], [8.343, 9.506, 8.21], [10.048, 2.59, 7.646], [7.746, 6.738, 9.744], [4.42, 1.398, 15.262], [9.527, 10.202, 9.108], [8.577, 5.741, 10.754], [0.786, 3.398, 5.609], [3.62, 4.176, 11.431], [0.822, 8.964, 11.264], [10.067, 9.302, 10.315], [4.847, 8.6, 10.202], [0.866, 4.027, 12.959], [2.064, 4.099, 7.947], [3.591, 9.472, 9.698], [0.465, 7.528, 11.959], [1.741, 9.798, 5.974], [9.92, 4.836, 10.334], [8.673, 8.107, 7.416], [3.147, 9.31, 8.171], [9.504, 0.928, 18.509], [9.08, 0.763, 15.607], [7.317, 0.373, 12.972], [3.262, 2.797, 5.908], [2.335, 5.307, 9.018], [7.2, 7.811, 10.783], [7.348, 1.959, 12.813], [5.341, 10.535, 15.469], [6.44, 10.127, 11.772], [0.245, 10.005, 6.508], [3.338, 3.066, 24.239], [4.15, 3.137, 20.428], [7.148, 3.003, 20.504], [0.896, 3.065, 24.3], [5.744, 2.86, 18.94], [2.046, 4.815, 23.874], [8.546, 8.314, 22.286], [0.549, 10.097, 19.02], [-0.543, 6.564, 22.776], [8.586, 10.07, 24.236], [5.387, 3.029, 17.02], [2.545, 7.49, 13.491], [1.798, 8.304, 18.548], [7.207, 10.033, 20.442], [9.75, 8.318, 18.737], [8.586, 3.069, 24.238], [6.144, 3.067, 24.293], [2.045, 1.314, 23.873], [5.825, 1.317, 22.475], [9.697, 6.567, 20.683], [7.292, 4.816, 23.867], [3.176, 5.038, 20.173], [0.896, 10.063, 24.298], [-0.541, 3.066, 22.77], [8.548, 1.323, 22.282], [8.359, 1.311, 20.189], [3.119, 1.152, 20.187], [1.538, 1.458, 19.047], [3.42, 6.711, 15.971], [8.5, 7.859, 15.994], [2.045, 8.313, 23.876], [0.488, 9.841, 16.903], [2.713, 5.09, 16.894], [4.707, 6.567, 22.766], [5.821, 4.817, 22.476], [7.292, 8.316, 23.868], [4.049, 5.418, 18.356], [8.195, 4.805, 20.161], [3.298, 1.317, 22.288], [4.482, 6.551, 20.618], [6.145, 6.567, 24.291], [3.338, 10.069, 24.245], [8.335, 8.312, 20.195], [3.296, 8.321, 22.289], [3.17, 8.281, 20.15], [7.295, 1.317, 23.865], [0.574, 1.316, 22.484], [-0.54, 10.064, 22.769], [1.918, 6.619, 20.419], [0.435, 6.56, 19.008], [4.551, 8.335, 18.663], [4.708, 3.066, 22.767], [4.42, 1.129, 18.731], [1.654, 4.623, 18.845], [9.683, 3.061, 20.42], [0.572, 4.817, 22.488], [0.898, 6.564, 24.306], [3.341, 6.567, 24.242], [6.96, 1.293, 18.688], [6.146, 10.067, 24.294], [2.008, 9.941, 20.445], [7.105, 8.453, 18.468], [8.543, 4.822, 22.283], [3.294, 4.82, 22.286], [8.586, 6.566, 24.247], [7.181, 6.643, 20.212], [0.573, 8.311, 22.487], [5.771, 10.04, 18.962], [4.707, 10.067, 22.77], [5.862, 6.652, 18.556], [4.365, 9.26, 15.131], [5.823, 8.318, 22.477], [5.252, 7.989, 12.735], [8.496, 9.706, 16.85], [6.489, 10.496, 14.334], [0.627, 5.471, 13.727], [4.486, 10.01, 20.66], [1.002, 6.267, 16.964], [0.01, 0.584, 14.131], [4.068, 4.284, 15.223], [2.659, 3.03, 16.749], [6.254, 6.369, 16.592], [6.065, 10.259, 16.862], [3.354, 9.465, 13.226], [2.043, 10.135, 14.687], [9.6, 3.995, 16.205], [6.999, 3.743, 11.79], [9.764, 10.081, 20.67], [8.84, 5.751, 15.858], [0.543, 2.686, 13.748], [5.317, 6.124, 14.639], [0.085, 3.039, 18.19], [6.605, 4.72, 18.817], [9.431, 5.152, 18.56], [1.891, 8.353, 16.224]]}, "run_times": ["melt and quench of 2 cells with the learned potential PET-MAD, 64 runs (167 atoms): 2,068 to 5,262 s each on 4 vCPUs (AMD EPYC, Intel Xeon).", "r²SCAN relaxation in VASP, 128 runs (167 atoms): 1,281 to 13,931 s each on 16 vCPUs (AMD EPYC, Intel Xeon).", "HSE06 single point in VASP, 4 runs (167 atoms): 1,666 to 3,541 s each on 16 vCPUs (AMD EPYC, Intel Xeon)."]}